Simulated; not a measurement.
{"material": "amorphous SiO₂/largely crystalline HfO₂ with an oxide layer of 50% Mg and 50% Sm", "family": "dipole layers between amorphous silica and largely crystalline hafnia", "design": {"dopant": "Mg", "codopant": "Sm", "share": 50}, "added_cations_1e14_per_cm2": {"Mg": 3.63, "Sm": 3.63}, "method": "Learned potentials made this structure. NEP89 quenched the two films, and PET-MAD relaxed them, and then, with every mass set to 25 u, melted the middle of the stack at 5000 K, held it at 3200 K for 4.5 ps, cooled it to 1400 K in 9 ps and then to 100 K, and relaxed it. r²SCAN in our DFT code at 500 eV (PAW, Γ point, dipole correction) then relaxed it for up to 12 steps, towards 0.12 eV/Å. Atoms tagged 0 stayed where the potentials put them, and those tagged 2 moved as one body. The undoped stacks' and crystalline oxides' values were calculated beforehand in our DFT code, with the same PAW files. A threshold shift is the vacuum step of a blank, which is the same stack with a layer of HfO₂, less this stack's. The learned potential is poor for open 4f shells, so it melted Y in place of Sm, and only the DFT relaxation tells the two apart. There Sm is trivalent, with its 4f electrons held in the core, so their levels are left out of the gap.", "check_against_measurements": "This method missed its check: for six elements, differences between mean shifts were 0.32 V off, where 0.25 was allowed and predicting no change gives 0.44. That supports a large change's direction, and not its size. The other quantities are unchecked. No measured shift was compared for Sm.", "limits": "There is no silicon channel, gate metal or fixed charge, and the layer was put at the interface by hand. The potentials have no explicit long-range electrostatics. PET-MAD's energies favour large dipoles more than r²SCAN's do, so it probably exaggerates differences between layers. The slab's free faces can set its gap. The melt's height is fixed by an assumed volume for each oxide, which the added thickness mostly repeats.", "note": "This is one small glass. Its step scatters from glass to glass by 0.6 to 1.2 V, depending on the layer, so only the mean of many is a prediction. A state's shares are as our DFT code divides it among the atoms, and another division would give other shares.", "caution": "Some of these results are doubtful; see the notes after them.", "zero_of_the_shifts": "The blank only adds HfO₂ to HfO₂, which should shift nothing, yet its vacuum step lies 0.26 ± 0.05 V from that of the stack with no layer, for an unknown cause. So the zero of these shifts is unsure by about that much, and those from the blank were mostly more negative than the measured ones.", "threshold_shift_of_all_cells_V": {"mean": -0.436, "standard_error": 0.072, "cells": 128, "mean_from_the_stack_with_no_layer": -0.172}, "r2SCAN": {"vacuum_step_hafnia_less_silica_eV": -0.855, "slab_gap_eV": 3.883, "highest_filled_state_shares": {"Si": 0.0, "O": 0.94, "Hf": 0.06, "Mg": 0.0, "Sm": 0.0}, "lowest_empty_state_shares": {"Si": 0.0, "O": 0.43, "Hf": 0.57, "Mg": 0.0, "Sm": 0.01}, "threshold_shift_V": -0.746, "largest_force_left_eV_per_angstrom": 0.092, "dopants": {"Mg": {"effective_coordination_number": 4.42, "oxygen_bond_angstrom": 2.021, "share_of_its_oxygens_on_Si": 0.35, "share_of_its_oxygens_on_Hf": 0.71}, "Sm": {"effective_coordination_number": 5.05, "oxygen_bond_angstrom": 2.307, "share_of_its_oxygens_on_Si": 0.35, "share_of_its_oxygens_on_Hf": 0.65}}, "Si_O_Si_bridges": 43, "oxygens_on_one_Si": 10, "O_O_bonds": 0}, "structure_from_the_learned_potentials": {"cell_angstrom": [10.5, 10.5, 29.0], "elements": "Si Si Si Si O Si O O O O O O O O Si O Si O O O O Si Si O Si O Si Si O Si O Si O O Si O O Si Si O Si O O O Si O Si O O O O O O O O Si O O O Si O O O O O O Si O O O Si O O O O Hf Hf Hf O O Hf O Hf O Hf O O Hf O O Hf Hf O O Hf Hf O O Hf Hf O O O O Hf O O Hf O Hf O O Hf O O O O O O O Hf O O O O Hf Hf O O O O O Hf Hf O O O O O O O O Hf Hf O Mg Sm O Sm O O Mg O Mg O O Sm O O Mg Sm O", "tags": "101101010100101010011001100100000010100100011100110111110010110101011110122222222111122111122121111111221112212121212212111211212211122212122222111111111111111111", "positions_angstrom": [[5.179, 10.486, 12.025], [0.029, 0.477, 6.436], [3.784, 2.569, 12.197], [1.86, 2.448, 10.007], [0.359, 4.674, 5.796], [9.437, 2.604, 11.099], [9.82, 3.483, 7.818], [9.07, 1.191, 11.759], [0.684, 6.24, 8.006], [6.595, 0.472, 11.444], [0.181, 1.954, 5.784], [3.672, 9.9, 8.088], [10.42, 7.621, 10.12], [10.15, 7.222, 5.807], [4.226, 4.015, 9.682], [7.643, 7.976, 5.885], [10.306, 6.18, 9.396], [6.54, 6.491, 7.683], [8.519, 3.264, 5.516], [4.268, 10.042, 10.768], [1.04, 8.699, 12.256], [5.299, 6.483, 8.695], [2.772, 0.63, 7.486], [2.566, 5.572, 18.009], [8.118, 10.429, 11.416], [7.267, 3.893, 7.738], [9.726, 9.904, 8.956], [4.112, 3.828, 15.022], [4.418, 3.445, 8.187], [9.18, 8.419, 6.312], [9.658, 9.838, 5.636], [4.358, 3.107, 6.616], [4.987, 6.878, 5.604], [2.139, 1.494, 8.714], [10.012, 5.192, 12.229], [1.559, 10.446, 6.644], [5.37, 9.551, 13.304], [0.732, 6.16, 6.376], [6.57, 6.749, 6.095], [5.094, 7.981, 9.333], [3.713, 6.039, 6.267], [9.44, 8.628, 7.931], [3.912, 6.239, 7.871], [4.708, 3.202, 11.022], [3.895, 9.066, 9.51], [5.592, 3.198, 15.133], [8.556, 4.02, 8.693], [9.779, 0.637, 7.88], [3.432, 3.498, 13.497], [8.747, 6.124, 12.674], [2.232, 6.563, 5.874], [0.291, 2.493, 10.236], [5.173, 5.339, 9.828], [8.337, 9.259, 12.485], [8.334, 3.143, 10.026], [0.935, 8.564, 13.896], [7.074, 5.351, 5.445], [8.817, 5.601, 9.016], [9.552, 3.634, 12.324], [9.993, 3.36, 6.207], [0.193, 5.296, 10.735], [2.47, 1.961, 11.459], [3.708, 4.437, 5.919], [0.555, 9.985, 9.89], [3.584, 1.677, 6.528], [0.526, 5.455, 13.455], [7.146, 3.866, 6.113], [2.584, 3.918, 9.8], [2.534, 8.314, 10.024], [8.423, 9.978, 9.893], [1.068, 8.634, 10.647], [5.812, 2.971, 5.883], [0.829, 0.038, 19.918], [0.791, 6.628, 23.502], [7.794, 6.628, 23.495], [4.294, 0.009, 22.025], [6.043, 2.674, 23.125], [7.794, 0.011, 22.026], [6.044, 4.144, 21.733], [9.546, 6.673, 21.54], [9.543, 2.673, 23.132], [8.176, 7.987, 18.934], [4.351, 9.6, 17.681], [7.87, 5.258, 19.917], [9.621, 5.814, 15.181], [6.045, 6.672, 21.54], [9.544, 4.145, 21.741], [6.025, 4.36, 19.321], [0.657, 5.449, 19.945], [4.458, 5.469, 19.881], [7.57, 7.621, 13.432], [7.794, 5.259, 22.022], [7.79, 3.821, 23.553], [9.874, 4.041, 18.116], [0.794, 5.261, 22.028], [7.644, 7.926, 16.873], [2.64, 0.311, 17.654], [9.079, 9.426, 17.02], [1.465, 3.958, 17.384], [2.405, 1.136, 19.457], [9.552, 1.231, 18.388], [0.865, 5.247, 15.976], [2.54, 1.425, 21.543], [2.542, 9.397, 21.741], [9.591, 2.73, 19.594], [3.464, 8.04, 18.598], [4.1, 10.003, 15.678], [0.792, 0.011, 22.028], [6.045, 1.422, 21.542], [9.476, 9.664, 18.973], [2.54, 6.676, 21.544], [9.191, 6.518, 17.118], [4.294, 5.26, 22.024], [5.48, 7.925, 16.921], [4.295, 6.626, 23.498], [7.274, 9.009, 15.092], [9.543, 9.396, 21.736], [4.294, 3.819, 23.551], [4.326, 0.116, 19.747], [6.044, 9.394, 21.736], [6.178, 1.175, 19.363], [7.82, 10.492, 19.931], [0.363, 7.926, 19.144], [0.793, 1.379, 23.503], [0.71, 2.31, 16.268], [9.408, 6.324, 19.136], [2.543, 2.673, 23.128], [1.384, 2.777, 19.145], [7.792, 9.07, 23.553], [0.79, 9.071, 23.554], [0.826, 10.054, 14.582], [6.033, 5.143, 17.524], [2.088, 6.88, 19.467], [2.542, 7.924, 23.129], [4.294, 9.068, 23.552], [0.794, 3.822, 23.555], [7.583, 6.551, 15.247], [7.794, 1.379, 23.502], [4.912, 2.699, 19.12], [4.293, 1.377, 23.497], [2.544, 4.146, 21.739], [9.543, 1.424, 21.546], [6.044, 7.922, 23.125], [9.542, 7.923, 23.126], [8.191, 1.04, 15.093], [2.102, 5.751, 14.519], [6.143, 0.553, 15.059], [2.272, 7.725, 14.353], [4.551, 7.907, 14.637], [6.016, 0.303, 17.523], [7.552, 2.736, 19.338], [9.217, 9.858, 15.031], [4.564, 1.297, 12.849], [6.726, 4.759, 15.709], [8.577, 4.166, 15.389], [3.088, 3.139, 16.101], [2.216, 0.944, 15.627], [3.992, 5.465, 15.133], [10.01, 7.904, 14.447], [4.463, 6.348, 17.866], [9.121, 2.374, 16.43], [5.802, 6.988, 13.197]]}, "structure_after_r2SCAN": {"cell_angstrom": [10.5, 10.5, 29.0], "elements": "Si Si Si Si O Si O O O O O O O O Si O Si O O O O Si Si O Si O Si Si O Si O Si O O Si O O Si Si O Si O O O Si O Si O O O O O O O O Si O O O Si O O O O O O Si O O O Si O O O O Hf Hf Hf O O Hf O Hf O Hf O O Hf O O Hf Hf O O Hf Hf O O Hf Hf O O O O Hf O O Hf O Hf O O Hf O O O O O O O Hf O O O O Hf Hf O O O O O Hf Hf O O O O O O O O Hf Hf O Mg Sm O Sm O O Mg O Mg O O Sm O O Mg Sm O", "tags": "101101010100101010011001100100000010100100011100110111110010110101011110122222222111122111122121111111221112212121212212111211212211122212122222111111111111111111", "positions_angstrom": [[5.211, 10.393, 11.945], [0.029, 0.477, 6.436], [3.835, 2.472, 12.148], [1.879, 2.443, 9.998], [0.359, 4.674, 5.796], [9.49, 2.549, 11.047], [9.82, 3.483, 7.818], [9.113, 1.148, 11.702], [0.684, 6.24, 8.006], [6.638, 0.469, 11.47], [0.181, 1.954, 5.784], [3.672, 9.9, 8.088], [10.425, 7.556, 10.146], [10.15, 7.222, 5.807], [4.26, 3.987, 9.688], [7.643, 7.976, 5.885], [10.318, 6.146, 9.373], [6.54, 6.491, 7.683], [8.519, 3.264, 5.516], [4.28, 10.049, 10.68], [1.253, 8.608, 12.165], [5.299, 6.483, 8.695], [2.772, 0.63, 7.486], [2.975, 5.399, 17.753], [8.155, 10.402, 11.369], [7.267, 3.893, 7.738], [9.726, 9.904, 8.956], [4.433, 3.68, 14.92], [4.418, 3.445, 8.187], [9.18, 8.419, 6.312], [9.658, 9.838, 5.636], [4.358, 3.107, 6.616], [4.987, 6.878, 5.604], [2.139, 1.494, 8.714], [10.284, 5.057, 12.098], [1.559, 10.446, 6.644], [5.468, 9.372, 13.112], [0.732, 6.16, 6.376], [6.57, 6.749, 6.095], [5.124, 7.979, 9.323], [3.713, 6.039, 6.267], [9.44, 8.628, 7.931], [3.912, 6.239, 7.871], [4.766, 3.092, 10.97], [3.905, 9.04, 9.462], [5.9, 3.022, 14.87], [8.556, 4.02, 8.693], [9.779, 0.637, 7.88], [3.574, 3.408, 13.461], [9.048, 5.992, 12.53], [2.232, 6.563, 5.874], [0.305, 2.424, 10.14], [5.179, 5.328, 9.827], [8.474, 9.188, 12.346], [8.359, 3.149, 10.035], [1.218, 8.372, 13.786], [7.074, 5.351, 5.445], [8.817, 5.601, 9.016], [9.77, 3.53, 12.273], [9.993, 3.36, 6.207], [0.34, 5.168, 10.568], [2.47, 1.942, 11.451], [3.708, 4.437, 5.919], [0.555, 9.929, 9.88], [3.584, 1.677, 6.528], [0.869, 5.319, 13.241], [7.146, 3.866, 6.113], [2.624, 3.905, 9.828], [2.549, 8.253, 9.895], [8.385, 10.003, 9.824], [1.113, 8.567, 10.579], [5.812, 2.971, 5.883], [1.331, -0.23, 19.664], [1.26, 6.348, 23.232], [8.263, 6.347, 23.224], [4.763, -0.272, 21.754], [6.512, 2.393, 22.854], [8.262, -0.27, 21.756], [6.512, 3.864, 21.462], [10.014, 6.392, 21.269], [10.011, 2.392, 22.861], [8.602, 7.736, 18.731], [4.744, 9.391, 17.504], [8.32, 4.951, 19.661], [9.958, 5.626, 14.989], [6.513, 6.391, 21.269], [10.013, 3.864, 21.47], [6.468, 4.087, 19.044], [1.112, 5.191, 19.676], [4.915, 5.198, 19.616], [7.875, 7.465, 13.26], [8.263, 4.978, 21.751], [8.258, 3.54, 23.282], [10.268, 3.873, 17.929], [1.263, 4.98, 21.757], [8.004, 7.725, 16.699], [3.058, 0.139, 17.419], [9.428, 9.236, 16.81], [1.82, 3.794, 17.214], [2.853, 0.946, 19.206], [10.071, 0.976, 18.223], [1.207, 5.038, 15.768], [3.009, 1.144, 21.272], [3.011, 9.116, 21.47], [10.055, 2.503, 19.386], [3.861, 7.834, 18.399], [4.462, 9.734, 15.526], [1.26, -0.27, 21.757], [6.514, 1.141, 21.271], [9.931, 9.417, 18.744], [3.008, 6.395, 21.273], [9.557, 6.314, 16.888], [4.762, 4.979, 21.753], [5.894, 7.695, 16.812], [4.764, 6.345, 23.227], [7.554, 8.81, 14.906], [10.011, 9.115, 21.465], [4.763, 3.538, 23.28], [4.771, -0.138, 19.497], [6.513, 9.113, 21.465], [6.635, 0.926, 19.102], [8.265, 10.243, 19.67], [0.775, 7.678, 18.869], [1.262, 1.098, 23.232], [1.086, 2.16, 16.074], [9.835, 6.056, 18.882], [3.012, 2.392, 22.857], [1.753, 2.556, 18.953], [8.261, 8.789, 23.282], [1.259, 8.79, 23.283], [1.108, 9.852, 14.47], [6.43, 4.882, 17.263], [2.496, 6.666, 19.223], [3.011, 7.643, 22.858], [4.763, 8.787, 23.281], [1.262, 3.541, 23.284], [7.895, 6.369, 15.057], [8.262, 1.098, 23.231], [5.333, 2.434, 18.922], [4.761, 1.096, 23.226], [3.012, 3.865, 21.468], [10.012, 1.144, 21.275], [6.512, 7.641, 22.854], [10.011, 7.642, 22.855], [8.563, 0.831, 14.795], [2.436, 5.528, 14.321], [6.454, 0.402, 14.824], [2.54, 7.512, 14.187], [4.881, 7.647, 14.522], [6.43, 0.084, 17.265], [8.001, 2.462, 18.908], [9.523, 9.65, 14.836], [4.525, 1.148, 12.806], [7.075, 4.574, 15.429], [8.915, 3.987, 15.166], [3.498, 3.0, 16.054], [2.626, 0.789, 15.326], [4.352, 5.309, 14.988], [10.278, 7.722, 14.282], [4.891, 6.115, 17.703], [9.426, 2.147, 16.269], [6.144, 6.823, 12.932]]}, "notes_on_the_results": {"known_limit": "Where our DFT code holds a lanthanide's 4f shell in the core, it uses pslibrary's PAW files with an added f projector. That projector was set by agreement with VASP, so a repeat in VASP isn't wholly independent. "}, "run_times": ["melt and quench of 2 cells with the learned potential PET-MAD, 64 runs (162 atoms): 2,073 to 5,385 s each on 4 vCPUs (AMD EPYC, Intel Xeon).", "r²SCAN relaxation in our DFT code, 128 runs (162 atoms): 126 to 837 s each on 16 vCPUs (AMD EPYC, Intel Xeon).", "HSE06 single point in our DFT code, 4 runs (162 atoms): 454 to 574 s each on 16 vCPUs (AMD EPYC)."]}